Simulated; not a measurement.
{"formula": "Gd3Sc5O12", "space_group": "Ia-3d", "property": "barrier to an ion's migration", "of": {"ion": "O", "charge": -2, "mechanism": "vacancy", "path": "the easiest"}, "method": {"name": "r²SCAN in a supercell, on paths from nudged elastic bands in the learned potential PET-OMat", "program": "The DFT code, with UPET 0.3.1 and ASE 3.30 for the paths", "known_error": "For doubly charged ions in magnets we have compared only two barriers with measurements, and r²SCAN+U was within the measured range for Co in CoO, and 0.4 eV above it for Ni in NiO, where half of that came from a saddle that ended in a higher electronic state."}, "notes": ["The barrier is the least energy, above the lowest form of one isolated vacancy, at which the hops that were found join into an endless path. The energy to make the vacancy, its binding to other defects, and zero-point motion are left out.", "The supercell has 80 atoms and repeats every 11.1 Å, with the crystal's lattice held. The vacancy is made by removing O²⁻, against a uniform background charge, so no polaron goes with it.", "The potential's own figures and the hops' lengths come from structures that the learned potential PET-OMat relaxed and DFT didn't. The potential was trained on PBE, and has no notion of charge.", "DFT starts each form from the potential's structure, and can relax it into another, so two forms with one energy in DFT may have become the same.", "The search follows a limited number of forms and hops, and can miss a lower path.", "Fixed settings of the search for hops, unless a run says otherwise: BFGS relaxes the defect's forms to 0.015 eV/Å or for 150 steps, whichever comes first. Each hop is first relaxed halfway along, in up to 5 of the roomiest ways past the atoms in between. Only hops that may bear on a barrier, and a few more, get a band, by one of those ways. Another way gets one only if its middle lies below that band's top, so a lower way can be missed. A band starts with 5 to 9 images between its ends, and has springs of 1 eV/Å² and the improved tangent. FIRE moves it to 0.3 eV/Å or for 25 steps, and then, with its top image climbing and looser limits for the others, to 0.04 eV/Å or for 80 steps. A band that passes a resting place is split there. A top image that hasn't settled is then moved on its own, by BFGS. A hop is given up if its ends relax to other places, if over 0.12 eV/Å is left on its top image, or if an atom jumps over 2.2 Å between images. In a larger cell BFGS relaxes each form and saddle to 0.01 eV/Å or for 110 steps, with a saddle kept from moving along its unstable mode, or along its band if none is found. It counts as lost there if its fastest atom's distance to one of its 4 nearest neighbours changes by over 0.3 Å. Any band still running 120 minutes into the search is stopped, and so is any relaxation at 180 minutes.", "Fixed settings of the denser bands in PET-OMat: up to 12 hops that still have no saddle, and may decide the easiest path or the barrier that was asked for, get such bands from two starts, and keep the lower. Those have 7 to 35 images between their ends, whatever number the run has set, and springs of 5 eV/Å². FIRE moves them whole for up to 250 steps, and only then do their top images climb, by BFGS. They are given up 220 minutes into the search, and in this potential the search's other two limits on time are 180 minutes longer than usual.", "Fixed settings of DFT's correction of a hop: it takes up to 10 quasi-Newton steps, which start from the potential's force constants and move no atom over 0.2 Å. They end once the next is predicted to change the energy by under 0.02 eV, or 0.06 after the last that is allowed, and that change is added. A saddle whose first forces reach 0.15 eV/Å (rms) is also tested by a step off it, if any step is left.", "The remaining notes are on the crystal's structure and ground state.", "The gap in r²SCAN is typically 20 to 30% too narrow, by our tests.", "r²SCAN can choose the wrong magnetic order, or give one to a crystal that really has none."], "caution": "Some of these results are doubtful; see the notes after them.", "structure": {"cell": {"a": 12.865}, "sites": [["Gd", "24c", 0.125, 0, 0.25], ["Sc", "16a", 0, 0, 0], ["Sc", "24d", 0.375, 0, 0.25], ["O", "96h", 0.0248, 0.059, 0.6516]], "relaxed_in": "r²SCAN", "starting_structure": "a calculated one from the Alexandria database"}, "values": {"barrier_eV": 0.29, "path_crosses_the_crystal": "along ⟨111⟩, or along a like direction in a separate row", "hops_calculated_in_DFT": [{"between": "the split vacancy of 3.10 Å and the split vacancy of 3.10 Å", "length_Å": 0.96, "direction": "along ⟨221⟩", "saddle_above_the_lowest_form_eV": 0.04}, {"between": "the split vacancy of 3.10 Å and the split vacancy of 2.81 Å", "atoms_move_by_Å": [1.51, 1.2], "saddle_above_the_lowest_form_eV": 0.29}], "energy_above_the_lowest_form_eV": {"the split vacancy of 3.10 Å": 0.0, "the plain vacancy": 0.01, "the split vacancy of 2.81 Å": 0.29, "the split vacancy of 3.19 Å": 0.32}, "by_the_learned_potential_alone": {"barrier_without_size_correction_eV": 0.27, "energies_along_the_limiting_hop_without_size_correction_eV": [0.0, 0.1, 0.16, 0.15, 0.19, 0.26, 0.27]}}, "ground_state": {"method": "r²SCAN", "program": "dft", "energy_above_hull_meV_per_atom": 91, "magnetic_order": "antiferromagnetic", "kind_of_order_is_decided_in_this_method": false}, "notes_on_the_results": {"notes": ["As the potential relaxes it in this supercell, without DFT, the vacancy is split, with one O between two empty sites that lie 3.10 Å apart (that O has 3 Sc at 2.05 to 2.34 Å and 1 Gd at 2.44 Å). It is 0.27 eV higher when split, with one O between two empty sites that lie 2.81 Å apart (that O has 2 Sc at 2.16 Å and 2 Gd at 2.37 Å); 0.40 eV higher when split, with one O between two empty sites that lie 3.19 Å apart (that O has 3 Sc at 2.00 to 2.09 Å and 1 Gd at 2.87 Å); and 0.45 eV higher on a single site. As DFT relaxed the plain vacancy, an atom moved 1.0 Å, so its energy may be another form's.", "The limiting hop runs uphill nearly all the way, so the barrier is the vacancy's own energy at its upper end, from which it has next to no barrier against falling back.", "The barrier isn't corrected for the strain between the defect and its periodic copies, which is often worth 0.1 eV. The potential's correction, from a cell of 320 atoms (18.2 Å), wasn't applied, since the potential misses r²SCAN's energy for a form or saddle here by over 0.2 eV.", "In the potential the limiting hop only rises, with no saddle, so its top is the vacancy at its upper end.", "The supercell's net moment is 0.0 μB with the vacancy at rest, and 0.0 at the saddle. Each was started from one pattern of spins, and other states of the spins or orbitals, which weren't searched, could shift the barrier.", "On the potential's vacancy and saddle, r²SCAN found forces of 0.11 eV/Å (rms). Relaxing them in r²SCAN moved atoms by up to 0.05 Å. That took 1 step for the vacancy and 1 step for the saddle.", "Of 11 candidate hops, the potential has a finished band for 9. The search dropped 1 of the 11 beforehand, for lying over about 8 eV halfway or for sliding to another resting place. With no correction for the cell's size, it has the limiting hop's top at 0.27 eV. The lowest hops that this calculation left to the potential are one from the split vacancy of 3.10 Å to the split vacancy of 3.19 Å, in which 2 atoms move together, by 1.61 and 1.20 Å, with its top at 0.41 eV; one from the split vacancy of 3.10 Å to the plain vacancy, of 1.20 Å, at 0.46 eV; one from the plain vacancy to the split vacancy of 3.19 Å, of 1.61 Å, at 0.57 eV. Those with no finished band include one from the split vacancy of 2.81 Å to the split vacancy of 3.19 Å, in which 2 atoms move, by 1.72 and 1.44 Å, whose roughly relaxed middle lies at 0.61 eV.", "No barrier is given for all three directions, since the search in the learned potential failed to reach the saddle of a hop that may decide the barrier.", "To the potential this lattice is squeezed, with a mean pressure of 3.0 GPa, which can shift its own values. PET-OMat takes no spins as input, and learned mostly from parallel ones.", "In the supercell the potential has 0.27 eV for the saddle that limits its own easiest path, and on the same structures, with no atom moved, a second potential, MACE-MPA-0, has 0.29 eV.", "The remaining notes are on the crystal's structure and ground state.", "The magnetic order is undecided, since the lowest states are too close to rank with confidence.", "The gap depends on the order: in r²SCAN and on the same k-points, another state, with a net moment of 7.0 μB per formula unit, has a gap that is 0.07 eV narrower."]}, "run_times": {"this_property": ["The learned potential PET-OMat, relaxations and nudged elastic bands for a vacancy's hops, then single points of the smaller cell in MACE-MPA-0 (79 atoms, at least 9 paths, minima and saddles relaxed again with 319 atoms): 18 min on 16 vCPUs (AMD EPYC).", "The learned potential PET-OMat, finite-difference Hessian to precondition DFT's steps, 6 runs (79 atoms): 71 to 79 s each on 4 vCPUs, summing to 7.5 min.", "r²SCAN single point, 17 runs (79 atoms, 1 k-point, spin-polarised, charged cell): 30 s to 1.7 min each on 4 vCPUs, summing to 17 min.", "Together these used 6.4 vCPU-hours."]}}